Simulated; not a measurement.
{"formula": "Bi2NiO6", "space_group": "P4_2/mnm", "property": "relaxed structure and formation energy", "method": {"name": "r²SCAN+U (U = 2.4 eV on Ni)", "program": "dft", "known_error": "On oxides and halides with a U in our tests, it missed measured formation enthalpies by 0.03 eV per atom and volumes by 1% on average. Its competing phases and elements may have used any of our builds. Put on one zero, their energies agreed within 0.13 meV per atom in nine of ten, but about one magnetic run in fifty ended in another state."}, "notes": ["A learned potential took the relaxation's first steps, and DFT finished it. No distortion of lower symmetry was looked for, except any that an order of spins or orbitals brings, so the crystal may be unstable against one.", "The values with spin–orbit coupling rest on a further run, with no atom moved and the spins started along c. All the others leave it out. In our tests on four compounds of Pb, formation energies lay 0.12 eV per atom below measured enthalpies on average without the coupling, and 0.03 below with it.", "The hull is built from a list of measured and predicted phases of these elements, in the same method. Most of those were relaxed by a learned potential and then loosely by DFT, which in a few left the potential's cell as it was.", "The energies of the metals with a U, and of O₂, F₂ and Cl₂, each have a shift that is fitted to measured formation enthalpies.", "A label such as O1 counts that element's sites, in the structure's order.", "The formation energy is relative to rhombohedral Bi, Ni's fitted energy and O₂'s fitted energy.", "Our list of phases has no other structure of this formula, so none was compared.", "The relaxed crystal is itself among the listed phases, one from the Materials Project.", "Its gap is called direct or indirect in the zone of the magnetic cell, which is twice as large as the crystal's primitive cell and folds its bands.", "In our tests on oxides of divalent Mn or Ni, the gap in r²SCAN with a U was mostly too narrow, by up to 1.8 eV.", "r²SCAN+U can choose the wrong magnetic order, or give one to a crystal that really has none."], "caution": "Some of these results are doubtful; see the notes after them.", "values": {"formation_energy_eV_per_atom": -1.064, "energy_above_hull_meV_per_atom": 13, "band_gap_eV": 0.11, "gap_is_direct": false, "least_direct_gap_eV": 0.14, "density_g_per_cm3": 8.38, "volume_Å3_per_atom": 12.61, "magnetic_order": "antiferromagnetic", "kind_of_order_is_decided_in_this_method": true, "net_moment_μB_per_formula_unit": 0.0, "formation_energy_with_spin_orbit_eV_per_atom": -0.959, "band_gap_with_spin_orbit_eV": 0.12, "dimensions_of_bonding": 3, "is_polar": false, "nearest_neighbours_Å": {"Ni–O": 2.06, "Bi–O": 2.1}, "neighbours": {"Bi": "6 O (2 at 2.10, 2 at 2.11 and 2 at 2.12 Å) [BiO₆ octahedron, angles 77 to 102°]", "Ni": "6 O at 2.06 Å [NiO₆ octahedron, angles 79 to 101°]", "O1": "1 Ni at 2.06 Å and 2 Bi at 2.12 Å", "O2": "1 Ni at 2.06 Å and 2 Bi at 2.10 and 2.11 Å"}, "shortest_distances_of_other_pairs_Å": {"Bi–Ni": 3.24, "Bi–Bi": 3.25}, "lowest_mixture_of_other_formulas": [{"formula": "BiO2", "space_group": "C2/c", "share_of_atoms": 0.667, "formation_energy_eV_per_atom": -1.199, "structure_is_from": "the Materials Project"}, {"formula": "Ni7O8", "space_group": "Fm-3m", "share_of_atoms": 0.238, "formation_energy_eV_per_atom": -1.166, "structure_is_from": "our own calculations"}, {"formula": "O2", "share_of_atoms": 0.095}], "energy_above_that_mixture_meV_per_atom": 13}, "structure": {"cell": {"a": 4.83, "c": 9.727}, "sites": [["Bi", "4e", 0, 0, 0.3329], ["Ni", "2a", 0, 0, 0], ["O", "4f", 0.3012, 0.3012, 0], ["O", "8j", 0.309, 0.309, 0.3366]], "relaxed_in": "r²SCAN+U (U = 2.4 eV on Ni)", "before_relaxation": {"source": "a calculated one from the Materials Project", "space_group": "P4_2/mnm", "cell": {"a": 4.83, "c": 9.764}, "sites": [["Bi", "4e", 0, 0, 0.3333], ["Ni", "2a", 0, 0, 0], ["O", "4f", 0.2956, 0.2956, 0], ["O", "8j", 0.3115, 0.3115, 0.34]]}}, "notes_on_the_results": {"notes": ["Through its 6 O, Bi shares edges with 1 Bi and 1 Ni, and corners with 4 Bi (Bi–O–Bi 127°) and 4 Ni. Through its 6 O, Ni shares edges with 2 Bi, and corners with 8 Bi.", "Occupations of the d shells' natural orbitals, out of 1 for each spin, with U = 2.4 eV on Ni: Ni, majority 1.00 × 2, 0.99 × 2, 0.98 and minority 1.00, 0.99, 0.98, 0.14 × 2.", "The electrons with a U may settle in several states, and this is the lowest that a search found in this cell.", "Spin–orbit coupling changes the gap by at most a third, and on average narrows the direct gaps by under a third of the least one, so the bands are taken not to be inverted by it. Its band edges weren't searched for again with spin–orbit coupling, so its gap with that may be too wide."]}, "run_times": {"relaxation_and_ground_state": ["r²SCAN+U single point, 7 runs: from 9 s (18 atoms, 75 k-points, spin-polarised) to 64 s (18 atoms, 384 k-points, spin-polarised) on 4 vCPUs, summing to 3.4 min.", "r²SCAN+U single point, 6 runs (spin-polarised): from 11 s (36 atoms, 64 k-points, light settings) to 65 s (36 atoms, 192 k-points) on 16 vCPUs, summing to 3.5 min.", "r²SCAN+U search for the lowest filling of the orbitals, 2 runs (spin-polarised, light settings): 42 s (36 atoms, 12 k-points) and 47 s (18 atoms, 18 k-points) on 4 vCPUs.", "r²SCAN+U relaxation (18 atoms, 192 k-points, spin-polarised, 6 steps): 92 s on 4 vCPUs (Intel Xeon Platinum 8488C).", "r²SCAN+U single point with band energies, 3 runs (36 atoms, spin-polarised): from 28 s (24 k-points, bands at 14 k-points) to 3.1 min (192 k-points, bands at 91 k-points) on 16 vCPUs, summing to 4.6 min.", "r²SCAN+U+SOC single point with band energies (36 atoms, 24 k-points, bands at 14 k-points): 4.1 min on 16 vCPUs (AMD EPYC).", "Together these used 3.7 vCPU-hours."]}}